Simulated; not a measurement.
{"formula": "TeO2", "space_group": "C2/c", "property": "point defect", "of": {"defect": "interstitial Li"}, "method": {"name": "r²SCAN+rVV10 supercell at one k-point, searched from several starting structures in PBEsol, corrected for its size, and set against HSE06's band edges", "program": "VASP 6.6.1, with our DFT code for the band edges and the permittivity, and pydefect 0.10.1 for the correction"}, "notes": ["Charges from +1 to −1 were calculated, in a supercell of 48 atoms whose images lie 9.5 Å apart. There, at one mean-value k-point, away from Γ, VASP relaxed nine defect structures with PBEsol, and then, with r²SCAN+rVV10, the best at each charge that the defect held. A relaxation stops, often at its first step in the second functional, once it is predicted to gain under 4 meV more in the first or 8 meV in the second, and that gain is counted. One that runs out of steps may have up to 50 meV left. The size correction (after Kumagai and Oba) uses a static permittivity of 5 to 21 by axis.", "Only its likeliest places were calculated, so a lower one may have been missed. Only the nearest neighbours are listed, so longer bonds may be left out.", "The remaining notes are on the crystal's structure and ground state.", "The gap in r²SCAN+rVV10 is typically 20 to 30% too narrow, by our tests."], "caution": "Some of these results are doubtful; see the notes after them.", "values": {"stable_charges": null, "transition_levels": null, "formation_energy_with_fermi_level_at_valence_band_top_eV": null, "formation_energy_with_fermi_level_in_mid_gap_eV": null}, "structure": {"cell": {"a": 7.236, "b": 4.925, "c": 5.256, "beta": 101}, "sites": [["Te", "4e", 0, 0.1785, 0.25], ["O", "8f", 0.1559, 0.0791, 0.6155]], "relaxed_in": "r²SCAN+rVV10", "starting_structure": "a calculated one from the Alexandria database"}, "ground_state": {"method": "r²SCAN+rVV10", "program": "our DFT code", "energy_above_hull_meV_per_atom": 11, "magnetic_order": "none"}, "notes_on_the_results": {"notes": ["The band edges are HSE06's, by our DFT code, 3.8 eV apart. Aligned by the mean electrostatic potential, HSE06's valence-band top lies 0.49 eV below r²SCAN+rVV10's, and its conduction-band bottom 0.29 eV above r²SCAN+rVV10's, whose gap is 2.99 eV with the supercell's settings. These values leave out spin–orbit coupling, which narrows the ground state's gap by 0.05 eV. Unless it is said below, a deep level stays put while those edges move, so its depth changes by that edge's shift.", "The defect's levels aren't settled, since at a charge of −1 the whole cell rearranged. Started from the same rearrangement, the perfect supercell gains nothing that matters in PBEsol, so the rearrangement is the defect's own, and reaches too far for this cell.", "The study goes on without counting those runs of the defect, so none of the numbers below is settled. As the Fermi level rises through the gap, the defect's charge goes from +1 to 0, then −1. (+1/0) lies 2.82 eV above the valence-band top and 0.96 eV below the conduction-band bottom: its electron traps itself on a single Te (one with 5 O neighbours). That comes from the closed shell's own orbital, counted from the band edge, which avoids the self-interaction that spreads such a carrier. This level moves with that edge, so HSE06's shift is no part of its depth. (0/−1) isn't settled: it comes out 3.33 eV above the valence-band top and 0.44 eV below the conduction-band bottom, but would move towards the trapped electron's level by as much as that one is too deep. The crossing (+1/−1) doesn't depend on that, and lies 3.07 eV above the valence-band top. A missing state could only deepen the donor level.", "At a charge of +1, it has 4 O at 1.91 to 2.03 Å. At a charge of −1, it has 4 O at 1.86 to 2.03 Å, and one Te atom has moved 0.9 Å off its site. At a charge of 0 the defect has the trapped electron. 47% of its orbital is on one Te, with 23% in all on two O nearby. The Te's 5 bonds to O, of 1.87 to 2.48 Å, lengthen by between 0.00 and 0.42 Å. The Te moves 0.31 Å relative to those neighbours. Another bond of 2.07 Å, between one O and one Te, lengthens by 0.18 Å.", "Formation energy, not settled: 1.26 eV with the Fermi level in mid-gap (−0.63 eV at the valence-band top and 1.75 eV at the conduction-band bottom), under the conditions of growth that favour the defect most, with a chemical potential, counted from the element at 0 K, of −2.94 eV for Li, in equilibrium with elemental Te and solid Li₂Te₂O₅ from the Materials Project. Where the energy is below zero, the defect would form until it had moved the Fermi level.", "At a charge of 0 the defect can capture a hole from the valence-band top, which frees 2.82 eV. Its luminescence isn't settled, since its levels aren't, so these numbers are only for information. The atoms then move, by 5.3 amu^½ Å in mass-weighted distance, and give 1.50 eV to phonons, so the emission peaks at 1.31 eV. Of that relaxation, 0.24 eV is the correction for the cell's size, mostly for the ions' polarisation beyond it. The motion and its forces are only those within the cell. By the forces that set off that motion, the phonons' mean energy is 42 meV, and so the Huang–Rhys factor is 35. That makes the band 0.59 eV wide at half its height in the cold, and 0.72 eV at 300 K. The two states' parabolas cross 0.29 eV up, which is the classical barrier to capture without light. Any error in HSE06's gap passes into these energies.", "At a charge of −1 at least one starting structure didn't settle, or rearranged the whole cell, and is left out. At a charge of −1 the defect has more electrons than its kind usually holds. The extra electrons may be trapped on the host's atoms beside it, and no run shows whether they would be lower if trapped far away.", "These further numbers aren't settled. Another state at a charge of −1 isn't counted, since the whole cell rearranged. If it is counted, then by r²SCAN+rVV10's own states, at +1 and −1, without the trapped one, (+1/−1) lies 0.87 eV below the conduction-band bottom.", "The remaining notes are on the crystal's structure and ground state.", "The crystal lies 11 meV per atom above another structure of this formula, a measured one (COD 1530871) in space group P4_32_12, whose strongest bonds, judged by their lengths, form a three-dimensional network."], "on_the_method": {"known_error": "This sort of defect wasn't checked systematically, but donors' levels deeper than 0.1 eV were 0.4 eV from measured ones on average, and anion vacancies' 0.6 eV; formation energies were 0.5 eV off for Schottky and Frenkel pairs, nearly all in halides, and a like calculation of neutral oxygen vacancies was 0.8 eV off."}}, "run_times": {"this_property": ["Our DFT code, r²SCAN single point, 2 runs (6 atoms): 4 s (128 k-points) and 5 s (400 k-points) on 4 vCPUs (AMD EPYC).", "Our DFT code, r²SCAN single point with band energies, 3 runs (6 atoms, 128 k-points): from 5 s (bands at 58 k-points) to 10 s (bands at 180 k-points) on 4 vCPUs (AMD EPYC), summing to 20 s.", "Our DFT code, HSE06 single point with band energies (6 atoms, 75 k-points, bands at 4 k-points): 20 s on 16 vCPUs (AMD EPYC).", "Our DFT code, r²SCAN single point with band energies (6 atoms, 192 k-points, bands at 4 k-points): 8 s on 4 vCPUs (AMD EPYC).", "Our DFT code, r²SCAN DFPT Γ-point phonons, permittivity and Born charges with their ground state (6 atoms, 128 k-points, further k-points of its own for the field's response): 16 s on 16 vCPUs (AMD EPYC).", "pydefect, finite-size charge corrections, 16 runs: 2 to 3 s each on 4 vCPUs (AMD EPYC), summing to 43 s.", "Its runs, timed or not, include those on the perfect crystal, and any on an element, but not those behind its hull of competing phases."]}}